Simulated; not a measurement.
{"formula": "Dy3ReO7", "space_group": "C222_1", "property": "refractive index and optical absorption", "method": {"name": "r²SCAN by independent particles, moved to HSE06's gap, without excitons, local fields, phonons or spin–orbit coupling", "program": "our DFT code", "known_error": "We have no test on magnets or with 4f electrons held in the core, and in our tests on 54 other crystals with direct gaps over 1.2 eV, it missed the refractive index measured below the gap by 3% on average."}, "notes": ["Spin–orbit coupling, which is left out, may change the gap and this spectrum.", "Spin–orbit coupling, which is left out, may lower the onsets.", "The onsets share the error of HSE06's gap. In our one test on a magnet of a 4d or 5d metal HSE06's gap was about 2 eV wider than the measured one, and in 44 magnetic insulators of 3d metals it missed by 0.7 eV on average.", "Coordinates of k are in the reciprocal axes of the conventional cell.", "The remaining notes are on the crystal's structure and ground state.", "Dy is calculated as trivalent, with its 4f electrons held in the core, so their moment and levels are left out. Its PAW file is pslibrary's, regenerated with an added f projector that was set by agreement with VASP.", "r²SCAN can choose the wrong magnetic order, or give one to a crystal that really has none."], "caution": "Some of these results are doubtful; see the notes after them.", "structure": {"cell": {"a": 7.481, "b": 10.454, "c": 7.38}, "sites": [["Dy", "4a", 0.0397, 0, 0], ["Dy", "8c", 0.2316, 0.2681, 0.7576], ["Re", "4a", 0.5021, 0, 0], ["O", "4b", 0, 0.1302, 0.25], ["O", "4b", 0, 0.574, 0.25], ["O", "4b", 0, 0.8635, 0.25], ["O", "8c", 0.174, 0.3703, 0.0391], ["O", "8c", 0.2034, 0.378, 0.4764]], "relaxed_in": "r²SCAN", "starting_structure": "a calculated one from the Materials Project"}, "values": {"refractive_index_at_long_wavelengths": 2.12, "electronic_permittivity": 4.48, "refractive_index_at_589_nm": 2.24, "refractive_index_at_589_nm_by_polarisation": {"along a": 2.17, "along b": 2.33, "along c": 2.23}, "birefringence_at_long_wavelengths": 0.048, "birefringence_at_589_nm": 0.154, "abbe_number": null, "onset_of_direct_absorption_at_1_per_μm_eV": 2.02, "onset_above_band_gap_eV": 0.19, "onset_of_direct_absorption_at_10_per_μm_eV": 3.16, "direct_absorption_at_589_nm_per_μm": 1.7, "efficiency_of_an_ideal_solar_cell_0.5_μm_thick_by_direct_absorption_percent": 15.9}, "ground_state": {"method": "r²SCAN", "program": "our DFT code", "energy_above_hull_meV_per_atom": 25, "magnetic_order_without_4f_moments": "antiferromagnetic"}, "notes_on_the_results": {"notes": ["Every transition is moved up by 1.27 eV, which makes the least direct gap 1.86 eV, as in HSE06. The band gap in HSE06 is 1.84 eV, and without phonons nothing is absorbed between the two.", "The transition across r²SCAN's least direct gap, at the zone-boundary point k = (0, 0, 0.5), is forbidden or nearly so: its Kane energy 2|p|²/m is under 0.01 eV. No transition at that point up to 3.0 eV higher has a mean Kane energy of 1 eV.", "Some polarisation reaches 1 per μm at 1.99 eV, and at 2.14 eV all of them do, a spread of 0.16 eV. By axis, it is first reached at 1.99 eV along a, 2.02 eV along b and 2.14 eV along c.", "Up to 9 eV, the mean ε₂, smoothed, has peaks of 0.43 at 2.2 eV, 2.5 at 3.2 eV, 0.68 at 4.3 eV and 3.2 at 6.1 eV.", "Light of 589 nm lies above the direct gap, so the index there is the real part of a complex one, which we haven't tested and which can change fast with the wavelength. The mean index doesn't rise from 656 nm to 486, where it is 2.23 and 2.21, so it has no Abbe number.", "Sunlight (AM1.5G) offers 18.7 mA/cm² above the band gap of 1.84 eV, of which a film 500 nm thick on a mirror, with no reflection at its front, absorbs 11.3. With only the radiative loss of a perfect absorber with that gap, a film's efficiency would be 15.9%. That is as uncertain as the absorption near the edge.", "The shift exceeds the gap that it corrects, so the strength of the absorption near the edge is uncertain. Where that absorption is strong, the index is uncertain too, even at long wavelengths. In a magnet one shift for all transitions is crude, and those within an ion's own shell, which colour many such crystals, are missing. If p, d or f levels of Re form a band edge, spin–orbit coupling mixes them, which can brighten a weak or forbidden transition, though not one that parity forbids, and can shrink the spread between polarisations. The 4f electrons of Dy are held in the core, so every transition from or to them is missing, and the real crystal can absorb light below these onsets.", "HSE06 can hold up moments and open a false gap in a compound of a 4d or 5d metal that is really a metal, as many ruthenates and molybdates are.", "The remaining notes are on the crystal's structure and ground state.", "Learned potentials relaxed some other structures of this formula and put them higher, and DFT didn't calculate them, so one may still be lower.", "Without a U, the gap in r²SCAN of a compound with moments on an open d shell can be several times too narrow.", "The ground state leaves out spin–orbit coupling, which is strong on Re, and can change or remove the moments, and with them the order and any gap."]}, "run_times": {"this_property": ["Our DFT code, HSE06 single point with band energies (22 atoms, 36 k-points, bands at 4 k-points, spin-polarised): 7.0 min on 16 vCPUs (AMD EPYC).", "Our DFT code, r²SCAN single point with independent-particle optics, 2 runs (22 atoms, 128 k-points, spin-polarised): 63 s (1 k-point for the optics, 69 empty bands) and 14 min (104 empty bands) on 16 vCPUs (AMD EPYC).", "Together these used 5.9 vCPU-hours."]}}